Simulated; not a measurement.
{"formula": "Ba5Pt2Zn5", "space_group": "C2/m", "property": "electric field gradients and quadrupole couplings", "method": {"name": "r²SCAN", "program": "dft", "known_error": "These runs use's own PAW data, which differ from the ground state's."}, "notes": ["The gradients are for atoms at rest. Vzz is the tensor's principal value of largest size. A coupling is the size of eQVzz/h, for the isotope's tabulated quadrupole moment Q (Stone, IAEA, INDC(NDS)-0833, 2021). A site's number counts its element's sites in the structure's order.", "Spin–orbit coupling is left out, which can move the gradients at and beside Pt. In our tests it moved some heavy elements' by next to nothing, and Bi's in Bi₂Se₃ by over half.", "We haven't compared a gradient at Pt with measurement, so the known error doesn't cover it."], "caution": "Some of these results are doubtful; see the notes after them.", "structure": {"cell": {"a": 17.384, "b": 4.421, "c": 12.664, "beta": 129.61}, "sites": [["Ba", "2a", 0, 0, 0], ["Ba", "4i", 0.3101, 0, 0.4228], ["Ba", "4i", 0.3867, 0, 0.1924], ["Pt", "4i", 0.3855, 0, 0.7392], ["Zn", "2c", 0, 0, 0.5], ["Zn", "4i", 0.0738, 0, 0.315], ["Zn", "4i", 0.2944, 0, 0.8381]], "relaxed_in": "r²SCAN", "starting_structure": "a calculated one from the Alexandria database"}, "values": {"sites": {"Ba1": {"Vzz_1e21_V_per_m2": -9.77, "asymmetry": 0.91, "isotope": "137Ba", "quadrupole_coupling_size_MHz": 55.7, "highest_NQR_line_MHz": 31.5}, "Ba2": {"Vzz_1e21_V_per_m2": 8.09, "asymmetry": 0.93, "isotope": "137Ba", "quadrupole_coupling_size_MHz": 46.1, "highest_NQR_line_MHz": 26.2}, "Ba3": {"Vzz_1e21_V_per_m2": -6.4, "asymmetry": 0.33, "isotope": "137Ba", "quadrupole_coupling_size_MHz": 36.5, "highest_NQR_line_MHz": 18.6}, "Pt": {"Vzz_1e21_V_per_m2": 18.4, "asymmetry": 0.1, "Vzz_axis": "at 85° to its shortest bond (to Zn)"}, "Zn1": {"Vzz_1e21_V_per_m2": -1.41, "asymmetry": 0.64, "isotope": "67Zn", "quadrupole_coupling_size_MHz": 4.16, "highest_NQR_line_MHz": 1.17}, "Zn2": {"Vzz_1e21_V_per_m2": 7.79, "asymmetry": 0.7, "isotope": "67Zn", "quadrupole_coupling_size_MHz": 23.0, "highest_NQR_line_MHz": 6.39}, "Zn3": {"Vzz_1e21_V_per_m2": -7.15, "asymmetry": 0.05, "isotope": "67Zn", "quadrupole_coupling_size_MHz": 21.1, "highest_NQR_line_MHz": 6.33}}}, "ground_state": {"method": "r²SCAN", "program": "dft", "energy_above_hull_meV_per_atom": 59, "magnetic_order": "none"}, "notes_on_the_results": {"notes": ["By Löwdin's projections in the DFT code, Pt's d orbitals hold 9.29 electrons, and dxy + dx²−y² − (dxz + dyz)/2 − dz² is −0.02, with z along the axis of Vzz. These counts move charge from anions to cations, so they compare only between sites with like neighbours, and to about 0.03 electron. A positive imbalance makes Vzz more positive, but uneven p orbitals, which aren't counted, often outweigh it.", "The gradient at Pt is what is left of large parts that cancel.", "At Ba1, Ba2, Ba3, Zn1, Zn2 and Zn3, a coarser mesh of k-points may change the gradient by up to a quarter, or by 0.04 × 10²¹ V/m² where it is small.", "Where the asymmetry is near 1, Vzz's sign and axis say little."]}, "run_times": {"this_property": ["r²SCAN single point with electric field gradients (12 atoms, 540 k-points): 1.9 min on 4 vCPUs (Intel Xeon).", "r²SCAN single point with electric field gradients on a coarser k-mesh as a check (12 atoms, 288 k-points): 1.9 min on 4 vCPUs (Intel Xeon).", "r²SCAN single point (12 atoms, 288 k-points): 28 s on 16 vCPUs (AMD EPYC).", "Together these used 23 vCPU-minutes."]}}